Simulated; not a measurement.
{"material": "A free film of monoclinic (P2₁/c) HfO2 with (111) faces, 6 layers of cations thick, at its crystal's own lattice, bare, doped with 1 × (2 N for O and 1 O vacancy) in the cell", "series": ["A free film of HfO2, 6 layers of cations thick, with 4 in each, at its crystal's own lattice, doped with 1 × (2 N for O and 1 O vacancy) in the cell. What changes is the phase and its face.", "A free film of monoclinic (P2₁/c) HfO2 with (111) faces, 6 layers of cations thick, at its crystal's own lattice, bare, doped with 1 × (a dopant's neutral group) in the cell. What changes is the dopant.", "A free film of a compound in the phase monoclinic (P2₁/c) with (111) faces, 6 layers of cations thick, at its crystal's own lattice, bare, doped with 1 × (2 N for O and 1 O vacancy) in the cell. What changes is the compound."], "method": "Plane-wave PAW DFT in VASP 6.6.1, with static nuclei and a 600 eV cutoff, on a neutral periodic film of Hf24O45N2 with 14 Å of vacuum and a dipole correction. It was cut from the crystal's r²SCAN+rVV10 structure (indexed on a cell of 5.087, 5.183 and 5.249 Å at 90.0°, 99.3° and 90.0°), with a face of 7.262 × 7.377 Å at 114.9°. Energies are on a 1×2 k-mesh that is shifted off Γ. Levels are on a 2×2 one with Γ, which can miss a band's edge, and so are HSE06's energies, as differences from r²SCAN+rVV10's. One-shot HSE06 is HSE06's energy and levels on r²SCAN+rVV10's orbitals, without self-consistency. There is no vibrational energy, substrate or electrode. The cell has 24 cation sites, 4 in each layer, so the dopants aren't dilute. At each depth the learned potential PET-MAD, with an electrostatic term of ours, searched their sites and surroundings, from the undoped film's r²SCAN+rVV10 structure. The dopants stay in the named layers of cations, or for an anion beside them, and anything that only balances their charge may lie about a layer further. The middle is only 2 layers under a face's, so it isn't the bulk. It is both central layers, which dopants may share, so the sign of the vacuum's step there can depend on which the search took. r²SCAN+rVV10 relaxed the lowest few, with every atom free and steps from PET-MAD, and the other functionals' values are single points on the lowest that keeps the phase, or failing that the lowest. For the solution energy the undoped film takes up 2 NH3 and gives off 3 H2O, with molecules as free ones at 0 K. By our own mark, a doped film keeps its phase if the bonds of the half of its cations that lie furthest from the dopants are, as vectors, within 0.16 Å of the undoped film's on average.", "known_errors": ["r²SCAN+rVV10's segregation energies, against 4 estimated from annealed surfaces (Y in ZrO2 and Al2O3, Ca in MgO and Mg in Al2O3): 143% off on average (our mark is 50%), and 3 are too large in size; 4 of 4 have the right sign. This missed our marks. Their trends across dopants, and the solution energies, are unchecked.", "The crystals' ionisation energies in HSE06, one-shot or self-consistent, against 9 from photoemission on oxides and GaN: 7% off on average (our mark is 10%), and 3 are too large in size; the changes between them are 71% off (mark 50%), and 24 of 27 go the right way. This missed our marks.", "A search with twice the effort, from another seed, found a lower form, by over 0.05 eV a cell, in 3 of 35 of the dopants' depths that keep their phase. The largest gain was 1.05 eV a cell, or 70% of their mean solution energy.", "In PBEsol, Quantum ESPRESSO's energies for each area differ from VASP's by 1.1% on average, in 82 of our bare films.", "On average over the 348 of our bare HfO2 films that had both, one-shot HSE06 differs from self-consistent HSE06 by 0.3% in the energy for each area, +0.05 eV (+0.6%) in the ionisation energy and +0.13 eV (+2.5%) in the gap.", "Another code, our DFT code, with its own PAW files, puts the polar, antipolar and tetragonal crystals' r²SCAN+rVV10 energies over the monoclinic's within 2.1 meV per cation of VASP's, and within 3.5%.", "A dopant's own empty level may be further off. One-shot gaps are wider than self-consistent ones by 10% in TiO2, 32% in CeO2, and within 5% of them in our other compounds that had both.", "A doped film often has several nearly tied forms, and which is lowest can change the vacuum's step by 1 eV, or as much as its whole size."], "doubts": ["Some of these results are doubtful; see the notes after them."], "thickness_at_the_crystal's_density_nm": 1.69, "segregation_energy_eV_per_N": {"about": "The film's energy with the dopants there, over that with them in its middle.", "in the top layer": {"r²SCAN+rVV10": -0.643, "r²SCAN": -0.595, "PBEsol": -0.562, "LDA": -0.637, "one-shot HSE06": -0.558, "methods_agree_on_the_sign": "yes"}, "in the second layer": {"r²SCAN+rVV10": -0.389, "r²SCAN": -0.375, "PBEsol": -0.36, "LDA": -0.362, "one-shot HSE06": -0.373, "methods_agree_on_the_sign": "yes"}}, "about_the_edges": "Against the vacuum beside each face. The film's own edges are its last filled and first empty levels, wherever in the film they lie.", "the_undoped_film's_own_edges_eV": {"r²SCAN+rVV10": {"top": {"ionisation_energy": 7.18, "electron_affinity": 2.7}, "bottom": {"ionisation_energy": 7.18, "electron_affinity": 2.7}, "gap": 4.48}, "one-shot HSE06": {"top": {"ionisation_energy": 7.93, "electron_affinity": 2.24}, "bottom": {"ionisation_energy": 7.93, "electron_affinity": 2.24}, "gap": 5.69}}, "about_the_sites": "Coordinations are Hoppe's effective ones, with their weighted bond lengths, and charges are Bader's. A vacancy's place is the undoped film's O site that is left over when the others are paired with the doped film's anions. Those often move so that two or more sites share the vacancy, and another of them, a few Å away, could then as well have been given.", "with_the_dopants": {"in the top layer": {"search": "PET-MAD relaxed 817 starts, of which 0 left the phase, and r²SCAN+rVV10 relaxed 1.", "r²SCAN+rVV10_change_in_the_bonds_far_from_them_A": 0.0, "that_change_in_each_layer_from_the_top_A": [0.4, 0.1, 0.02, 0.01, 0.0, 0.0], "solution_energy_eV_per_N": {"r²SCAN+rVV10": 2.762, "r²SCAN": 2.723, "PBEsol": 2.45, "LDA": 2.636, "one-shot HSE06": 2.488, "methods_agree_on_the_sign": "yes"}, "change_from_the_undoped_film_in_the_top's_vacuum_over_the_bottom's_eV": {"r²SCAN+rVV10": -0.72, "r²SCAN": -0.72, "PBEsol": -0.66, "LDA": -0.66}, "the_film's_own_edges_eV": {"r²SCAN+rVV10": {"top": {"ionisation_energy": 6.17, "electron_affinity": 2.3}, "bottom": {"ionisation_energy": 6.89, "electron_affinity": 3.02}, "gap": 3.87}, "one-shot HSE06": {"top": {"ionisation_energy": 6.75, "electron_affinity": 1.98}, "bottom": {"ionisation_energy": 7.47, "electron_affinity": 2.69}, "gap": 4.78}}, "r²SCAN+rVV10_sites": [{"what": "N", "depth_under_the_top_layer_A": 0.51, "as": "1 N on 4 cations at 2.09 Å, -1.68 e"}, {"what": "N", "depth_under_the_top_layer_A": 0.74, "distances_to_those_before_A": [3.7], "as": "1 N on 4 cations at 2.16 Å, -1.72 e"}, {"what": "O vacancy", "depth_under_the_top_layer_A": -1.17, "distances_to_those_before_A": [4.16, 2.29]}]}, "in the second layer": {"search": "PET-MAD relaxed 928 starts, of which 0 left the phase, and r²SCAN+rVV10 relaxed 5. The others ended +0.07, +0.11, +0.12 and +0.17 eV from this one.", "r²SCAN+rVV10_change_in_the_bonds_far_from_them_A": 0.01, "that_change_in_each_layer_from_the_top_A": [0.67, 0.24, 0.06, 0.02, 0.01, 0.01], "solution_energy_eV_per_N": {"r²SCAN+rVV10": 3.015, "r²SCAN": 2.944, "PBEsol": 2.652, "LDA": 2.911, "one-shot HSE06": 2.674, "methods_agree_on_the_sign": "yes"}, "change_from_the_undoped_film_in_the_top's_vacuum_over_the_bottom's_eV": {"r²SCAN+rVV10": -0.78, "r²SCAN": -0.78, "PBEsol": -0.7, "LDA": -0.69}, "the_film's_own_edges_eV": {"r²SCAN+rVV10": {"top": {"ionisation_energy": 6.35, "electron_affinity": 2.28}, "bottom": {"ionisation_energy": 7.12, "electron_affinity": 3.06}, "gap": 4.07}, "one-shot HSE06": {"top": {"ionisation_energy": 6.94, "electron_affinity": 1.94}, "bottom": {"ionisation_energy": 7.71, "electron_affinity": 2.72}, "gap": 4.99}}, "r²SCAN+rVV10_sites": [{"what": "N", "depth_under_the_top_layer_A": 3.73, "as": "1 N on 4 cations at 2.13 Å, -1.68 e"}, {"what": "N", "depth_under_the_top_layer_A": 2.07, "distances_to_those_before_A": [2.75], "as": "1 N on 4 cations at 2.15 Å, -1.72 e"}, {"what": "O vacancy", "depth_under_the_top_layer_A": -1.11, "distances_to_those_before_A": [6.12, 3.68]}]}, "in the middle": {"search": "PET-MAD relaxed 924 starts, of which 2 left the phase, and r²SCAN+rVV10 relaxed 5. Of PET-MAD's starts, 1 came from the forms that like dopants or hosts take. The others ended +0.10, +0.10, +0.28 and +0.29 eV from this one.", "r²SCAN+rVV10_change_in_the_bonds_far_from_them_A": 0.04, "that_change_in_each_layer_from_the_top_A": [0.04, 0.08, 0.33, 0.21, 0.05, 0.02], "solution_energy_eV_per_N": {"r²SCAN+rVV10": 3.405, "r²SCAN": 3.318, "PBEsol": 3.012, "LDA": 3.273, "one-shot HSE06": 3.047, "methods_agree_on_the_sign": "yes"}, "change_from_the_undoped_film_in_the_top's_vacuum_over_the_bottom's_eV": {"r²SCAN+rVV10": 0.02, "r²SCAN": 0.02, "PBEsol": 0.02, "LDA": 0.01}, "the_film's_own_edges_eV": {"r²SCAN+rVV10": {"top": {"ionisation_energy": 7.08, "electron_affinity": 3.41}, "bottom": {"ionisation_energy": 7.06, "electron_affinity": 3.38}, "gap": 3.67}, "one-shot HSE06": {"top": {"ionisation_energy": 7.7, "electron_affinity": 2.97}, "bottom": {"ionisation_energy": 7.68, "electron_affinity": 2.95}, "gap": 4.73}}, "r²SCAN+rVV10_sites": [{"what": "N", "depth_under_the_top_layer_A": 7.7, "as": "1 N on 4 cations at 2.18 Å, -1.75 e"}, {"what": "O vacancy", "depth_under_the_top_layer_A": 6.33, "distances_to_those_before_A": [2.21]}, {"what": "N", "depth_under_the_top_layer_A": 4.68, "distances_to_those_before_A": [3.79, 4.03], "as": "1 N on 4 cations at 2.11 Å, -1.66 e"}]}}, "r²SCAN+rVV10_structure_with_the_dopants_in_the_top_layer": {"cell_A": [[7.262, 0.0, 0.0], [-3.105, 6.691, 0.0], [0.0, 0.0, 30.1]], "fractional_positions": {"O": "0.6277 0.7033 0.7670; 0.1798 0.3674 0.7623; 0.5894 0.1889 0.7592; 0.2077 0.8639 0.7273; 0.4265 0.6229 0.6961; 0.3356 0.2486 0.6834; 0.0010 0.3550 0.6713; 0.5298 0.9990 0.6674; 0.9459 0.8438 0.6596; 0.1829 0.6820 0.6268; 0.5811 0.5134 0.6197; 0.1270 0.1662 0.6121; 0.7810 0.2718 0.6039; 0.6908 0.9012 0.5898; 0.3555 0.0141 0.5812; 0.9060 0.6660 0.5735; 0.3026 0.5026 0.5674; 0.5428 0.3350 0.5323; 0.9405 0.1725 0.5264; 0.4897 0.8251 0.5190; 0.1514 0.9334 0.5101; 0.0566 0.5614 0.4964; 0.7193 0.6701 0.4873; 0.2672 0.3237 0.4798; 0.6655 0.1603 0.4736; 0.9080 0.9943 0.4395; 0.3051 0.8321 0.4338; 0.8531 0.4829 0.4248; 0.5112 0.5911 0.4167; 0.4240 0.2249 0.4023; 0.0833 0.3301 0.3935; 0.6296 0.9758 0.3870; 0.0297 0.8181 0.3804; 0.2663 0.6553 0.3455; 0.6685 0.5030 0.3393; 0.2173 0.1422 0.3319; 0.8627 0.2426 0.3252; 0.8066 0.8841 0.3085; 0.4503 0.9892 0.3035; 0.9863 0.6127 0.2880; 0.3841 0.4781 0.2863; 0.6130 0.3064 0.2504; 0.0374 0.1802 0.2442; 0.5897 0.8025 0.2418; 0.2357 0.9057 0.2330", "Hf": "0.4672 0.4107 0.7393; 0.9073 0.3129 0.7365; 0.5068 0.8895 0.7323; 0.9090 0.7997 0.7289; 0.2627 0.9918 0.6476; 0.8254 0.0616 0.6453; 0.2983 0.4644 0.6408; 0.8584 0.5312 0.6395; 0.6271 0.6450 0.5554; 0.1896 0.7195 0.5526; 0.6551 0.1174 0.5472; 0.2196 0.1919 0.5444; 0.9882 0.3047 0.4614; 0.5535 0.3787 0.4588; 0.0186 0.7750 0.4539; 0.5840 0.8486 0.4516; 0.3529 0.9646 0.3696; 0.9150 0.0344 0.3658; 0.3777 0.4361 0.3601; 0.9473 0.5087 0.3562; 0.7027 0.6094 0.2753; 0.2977 0.7232 0.2726; 0.7597 0.0967 0.2667; 0.2964 0.1588 0.2645", "N": "0.8215 0.0272 0.7174; 0.7818 0.5110 0.7096"}}, "notes_on_the_results": {"doubts": ["With the host's own atoms put back, the film with the dopants in the second layer relaxes in PET-MAD to 0.53 eV over the undoped film, so its values probably include a lasting rearrangement of the host.", "With the dopants in the second layer, the O vacancy has ended at or partly at the top face, so the values there include its own segregation."]}, "run_times": ["a crystal's r²SCAN+rVV10 relaxation in VASP, with steps from PET-MAD (12 atoms): 473 s on 16 vCPUs (AMD EPYC).", "a search of the faces with the learned potential PET-MAD, 2 runs (72 atoms): 221 to 235 s each on 16 vCPUs (Intel Xeon).", "a film's r²SCAN+rVV10 relaxation in VASP, with steps from PET-MAD, 12 runs (71 to 72 atoms): 796 to 1,809 s each on 16 vCPUs (AMD EPYC, Intel Xeon).", "a search of the dopants' sites with the learned potential PET-MAD, 12 runs (71 atoms): 221 to 1,210 s each on 32 vCPUs (AMD EPYC, Intel Xeon).", "a film's single points in VASP, in r²SCAN+rVV10, r²SCAN, PBEsol and the LDA, with Bader's charges by critic2, 4 runs (71 to 72 atoms): 1,295 to 2,039 s each on 16 vCPUs (AMD EPYC, Intel Xeon).", "a film's one-shot HSE06 single point in VASP, after one in r²SCAN+rVV10, 4 runs (71 to 72 atoms): 861 to 1,494 s each on 32 vCPUs (AMD EPYC, Intel Xeon).", "a crystal's single points in VASP, in r²SCAN+rVV10, r²SCAN, PBEsol and the LDA, with Bader's charges by critic2 (12 atoms): 330 s on 8 vCPUs (AMD EPYC).", "a crystal's one-shot HSE06 single point in VASP, after one in r²SCAN+rVV10 (12 atoms): 345 s on 8 vCPUs (AMD EPYC).", "a molecule's r²SCAN+rVV10 relaxation in VASP, and its single points in the other functionals, 2 runs (3 to 4 atoms): 344 to 457 s each on 16 vCPUs (AMD EPYC, Intel Xeon).", "a search of the dopants' sites with the learned potential PET-MAD (71 atoms): 27 s on 8 vCPUs (AMD EPYC)."]}